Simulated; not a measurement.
{"formula": "V2O5", "space_group": "Pmmn", "property": "relaxed structure and ground state", "method": {"name": "r²SCANh", "program": "dft", "in_general": "The crystal is relaxed with density functional theory in a plane-wave PAW code, using r²SCANh, a hybrid of r²SCAN with a tenth of exact exchange, with spin. DFT starts from a learned potential's guess (PET-MAD or PET-OMat) where that lies near the starting structure, and from the starting structure too where the guess goes far. A few collinear magnetic orders are tried wherever a moment survives, and the relaxation keeps the starting symmetry unless such an order lowers it. All this is at 0 K, for perfectly ordered crystals, without zero-point energy, spin–orbit coupling, a Hubbard U or long-range dispersion forces. Here r²SCAN relaxes each crystal first and searches its magnetic orders. r²SCANh then relaxes it again on a coarser k-mesh, and its energy is corrected to the usual mesh by the change that r²SCAN shows between the two. That leaves an error of about 2 meV per atom in an insulator, and up to 20 in a metal. Where both functionals give a crystal no moments and a gap of over 0.15 eV, and r²SCAN shows that the coarser mesh displaces its structure, that is corrected in the same way."}, "values": {"volume_Å3_per_atom": 12.72, "density_g_per_cm3": 3.39, "band_gap_eV": 3.16, "least_direct_gap_eV": 3.45, "magnetic_order": "none"}, "structure": {"origin_choice": 2, "cell": {"a": 3.536, "b": 11.439, "c": 4.403}, "sites": [["V", "4e", 0.25, 0.1014, 0.1129], ["O", "2a", 0.25, 0.25, 1.0042], ["O", "4e", 0.25, 0.1039, 0.4674], ["O", "4e", 0.25, 0.5686, 0.9935]], "relaxed_in": "r²SCANh", "starting_structure": "a measured one from the Crystallography Open Database", "before_relaxation": {"space_group": "Pmmn", "origin_choice": 2, "cell": {"a": 3.564, "b": 11.512, "c": 4.368}, "sites": [["V", "4e", 0.25, 0.1012, 0.1083], ["O", "2a", 0.25, 0.25, 0.999], ["O", "4e", 0.25, 0.1043, 0.469], ["O", "4e", 0.25, 0.5689, 0.997]]}}, "measured": ["Measured at 292 K: a = 3.564 Å, b = 11.512 Å and c = 4.368 Å (Enjalbert and Galy, Acta Crystallographica C, 1986; COD 2020756). The relaxed volume is 0.6% smaller. In the measured cell, the relaxed fractional coordinates put every atom within 0.03 Å of its measured place."], "notes_on_the_results": {"notes": ["Relaxed V₂O₅: space group Pmmn, 14 atoms in the primitive cell, 12.72 Å³ per atom, 3.39 g/cm³", "Neighbours: V has 5 O (1 at 1.56 and 4 at 1.77 to 2.01 Å) [distorted VO₅ square pyramid]. O1 has 2 V at 1.77 Å (149° apart). O2 has 1 V at 1.56 Å. O3 has 3 V (2 at 1.87 and 1 at 2.01 Å). The shortest V–V distance is 3.08 Å.", "The strongest bonds, judged by their lengths, form layers, and the shortest contact between those is V–O at 2.84 Å. The longer bonds between the layers would make it count as three-dimensional if all were about 0.1 Å shorter, so calling it layered says little about how firmly the layers hold.", "Formation energy: −2.474 eV per atom, from bcc V (space group Im-3m) and O₂ molecules.", "Magnetism: no moments.", "r²SCAN had relaxed the crystal to 12.74 Å³ per atom.", "Band gap (r²SCANh): 3.16 eV, indirect, from a point near k = (0.45, 0, 0.5) to Γ. The least direct gap is 3.45 eV, at the zone-boundary point k = (0, 0, 0.5). On this structure r²SCAN's gap is 2.28 eV, and its least direct gap is 2.55 eV. Here k is in the reciprocal axes of the conventional cell."]}, "run_times": {"this_calculation": ["r²SCAN single point, 3 runs (14 atoms): from 7 s (36 k-points) to 16 s (224 k-points) on 4 vCPUs (AMD EPYC), summing to 31 s.", "r²SCAN relaxation, 2 runs (14 atoms, 60 k-points): 5 s (2 steps) and 11 s (10 steps) on 4 vCPUs (AMD EPYC).", "r²SCAN relaxation (14 atoms, 224 k-points, 2 steps): 11 s on 16 vCPUs (Intel Xeon).", "r²SCANh relaxation (14 atoms, 36 k-points, 7 steps): 41 s on 16 vCPUs (Intel Xeon).", "r²SCAN single point with band energies (14 atoms, 60 k-points, bands at 85 k-points): 8 s on 16 vCPUs (Intel Xeon).", "r²SCAN single point with band energies, 2 runs (14 atoms, 60 k-points): 11 s (bands at 6 k-points) and 15 s (bands at 13 k-points) on 4 vCPUs (Intel Xeon).", "r²SCANh single point with band energies (14 atoms, 64 k-points, bands at 2 k-points): 23 s on 16 vCPUs (Intel Xeon).", "Together these used 27 vCPU-minutes."]}}